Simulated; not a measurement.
{"formula": "Cu2In2SeS3", "space_group": "C2", "property": "point defect", "of": {"defect": "Sn on In's site"}, "method": {"name": "DD-RSH-CAM supercell at one k-point, with the atoms held where r²SCAN left them after a search in PBEsol, and corrected for its size", "program": "VASP 6.6.1, with our DFT code for the band gap and the permittivities, and pydefect 0.10.1 for the correction", "known_error": "Seventeen donors' levels were 0.19 eV from measured ones on average, but the six deeper than 0.1 eV were 0.4 off and the worst 1.7."}, "notes": ["Those differ slightly, which adds to the error of any difference between the runs, and can by itself fail a check.", "Charges from +1 to −1 were calculated, in a supercell of 48 atoms whose images lie 10.5 Å apart. There, at one mean-value k-point, away from Γ, VASP relaxed nine defect structures with PBEsol, and then, with r²SCAN, the best at each charge that the defect held. A relaxation stops, often at its first step in the second functional, once it is predicted to gain under 4 meV more in the first or 8 meV in the second, and that gain is counted. One that runs out of steps may have up to 50 meV left. The size correction (after Kumagai and Oba) uses a static permittivity of 11.1 to 11.9 by axis, from our DFT code's perturbation theory with r²SCAN. That functional gives this crystal a direct gap of only 0.29 eV, so the permittivity is a rough one, from a coarse k-mesh that avoids the points of high symmetry.", "Only the nearest neighbours are listed, so longer bonds may be left out.", "The remaining notes are on the crystal's structure and ground state.", "r²SCAN puts Cu's and Ag's filled d levels too high, so such a compound's gap is typically 0.6 to 1.1 eV too narrow, and can close."], "caution": "Some of these results are doubtful; see the notes after them.", "structure": {"cell": {"a": 12.565, "b": 5.593, "c": 5.586, "beta": 116.28}, "sites": [["Cu", "4c", 0.1324, 0, 0.3984], ["In", "4c", 0.1263, 0.4805, 0.8717], ["Se", "2a", 0, 0.7727, 0], ["S", "2b", 0, 0.2086, 0.5], ["S", "4c", 0.25, 0.7368, 0.7243]], "relaxed_in": "r²SCAN", "starting_structure": "a calculated one from the Open Quantum Materials Database"}, "values": {"host_band_gap_eV": 1.5, "stable_charges": [1, 0], "further_charges_may_be_stable": true, "transition_levels": [{"charges": "+1/0", "above_valence_band_eV": null, "below_conduction_band_eV": null}]}, "ground_state": {"method": "r²SCAN", "program": "our DFT code", "energy_above_hull_meV_per_atom": 3, "magnetic_order": "none"}, "notes_on_the_results": {"notes": ["VASP then ran DD-RSH-CAM on three of the defect's structures and on the perfect cell, with the atoms held. Those are the states that were stable in r²SCAN or might become so, and the hybrid hasn't tested any other charge. The valence-band top is the perfect cell's highest level, moved by r²SCAN's step from its k-point to the true top, and the gap of 1.5 eV is DD-RSH-CAM's by our DFT code. DD-RSH-CAM's share of exact exchange falls from 100% at short range to 10% at long range, which is the inverse of the crystal's electronic permittivity, and is half way between at 0.4 Å. In our tests DD-RSH-CAM gives Cu₂O its measured gap, but makes those of CuCl, CuBr and CuI 0.5 to 0.8 eV too wide.", "As the Fermi level rises through the gap, the defect's charge goes from +1 to 0. (+1/0) isn't settled: at a charge of 0, not every starting structure settled in the search for a distortion that traps its electron. It isn't known whether the defect can turn negative.", "Counting from the valence-band top, the study from r²SCAN's energies, in HSE06's gap of 1.1 eV, has (+1/0) at 1.05 eV. That puts (+1/0) 0.03 eV below HSE06's conduction-band bottom.", "At a charge of +1, it has 3 S at 2.47 Å and 1 Se at 2.58 Å, where In had 3 S at 2.50 Å and 1 Se at 2.59 Å.", "These further numbers aren't settled. By DD-RSH-CAM's own states, at +1, 0 and −1, (+1/0) lies 0.04 eV inside the conduction band."]}, "run_times": {"this_property": ["Our DFT code, r²SCAN DFPT permittivity and Born charges with their ground state (8 atoms, 216 k-points, 1,617-point k-mesh for the density and further k-points of its own for the field's response): 8 s on one H100 GPU.", "Our DFT code, RPA@r²SCAN dielectric matrix at one q-point with its ground state (8 atoms, 4 k-points, 734 empty bands, 150 eV screening cutoff): 14 s on 16 vCPUs (AMD EPYC).", "Our DFT code, DD-RSH-CAM single point (8 atoms, 100 k-points): 2.0 min on 16 vCPUs (AMD EPYC).", "Our DFT code, r²SCAN single point (8 atoms, 48 k-points): 8 s on 4 vCPUs (AMD EPYC).", "Our DFT code, HSE06 single point (8 atoms, 100 k-points): 77 s on 16 vCPUs (AMD EPYC).", "Our DFT code, r²SCAN single point with band energies (8 atoms, 135 k-points, bands at 4 k-points): 17 s on 4 vCPUs (AMD EPYC).", "Our DFT code, r²SCAN DFPT permittivity and Born charges with their ground state (8 atoms, 48 k-points): 1.9 min on 16 vCPUs (AMD EPYC).", "Our DFT code, r²SCAN DFPT Γ-point phonons with their ground state (8 atoms, 48 k-points): 12 min on 16 vCPUs (AMD EPYC).", "pydefect, finite-size charge corrections, 10 runs: 1 to 3 s each on 4 vCPUs (AMD EPYC), summing to 24 s.", "Its runs, timed or not, include those on the perfect crystal, and the semilocal search for the defect's structures."]}}